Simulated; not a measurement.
{"what": "One He atom of 8 eV hits bare W(100), along the normal, as an ion from a plasma would", "aimed_at": "point 24 of an evenly scattered sequence", "series": "Other records change one of the energy, the projectile, the angle, the aim and the surface.", "method": "Born–Oppenheimer dynamics on r²SCAN forces from plane-wave PAW DFT in VASP, at a cutoff of 400 eV, with the PAW files W_sv_GW and He_GW, one k-point off Γ, Gaussian smearing of 0.2 eV and no dipole correction. Our script moved the atoms by velocity Verlet, with a varying time step. The slab was relaxed in r²SCAN, to forces of 0.04 eV/Å, and starts at rest, with no thermal or zero-point motion. The He arrives as a neutral atom with 8 eV far from the surface, and stands for an ion that has been neutralised on its way in. The atoms at the slab's back are on weak springs, with friction and a mass of at least 16 daltons, so that they take up the shock as a deep solid would. Atoms over 3.6 Å to the side of the first contact have a weaker friction, which takes up what would have spread sideways, unless the projectile has touched them or they're off their sites. Spin-polarised states are tried as atoms come loose, but only for H and for those with two or more unpaired electrons when free, and not always for fast ones, which can be taken out from 1 Å beyond a bond's length. If a trial's state is lower, and the atom or group that gains the moment is loose, that gets the difference back as motion, having been pulled back by too high a state. Otherwise the difference is lost. Whatever comes clear of the slab is taken out of the cell, and its energy is corrected for the rest of its way by calculating it and the slab apart. The run ends 60 fs after the last atom had 1 eV or was on its way out, or at a limit of time or steps. It goes on for up to 510 fs after the hardest collision while a halogen, or a projectile heavier than He, is driven in and most of the energy is potential, since it may then rebound. If a bond has changed, an atom other than H is over 2 Å from its place, or the slab has gained or lost an atom, it's then relaxed with its back held, which is a sudden quench.", "surface": "The slab was cut from the bulk crystal, with 7 atomic layers. The lowest 2 are held at the bulk's places. The cell is narrower than the usual one, in which the electrons converged too slowly. That should matter little, since He of this energy hardly moves W. For this impact it was thickened by 1.6 Å of its crystal. The cell is W₆₄, over 80 Å², and 11.1 Å thick. Here only 8 atoms count as its back, and the rest are free. In r²SCAN its top layer relaxed into the c(2×2) zigzag, with its atoms 0.28 Å to either side of their ideal places.", "known_errors": "This is one trajectory, and no yield or mean. The first collision changes smoothly with the aim and the energy, but what leaves and what damage stays can change wholly with a shift of a few tenths of an Å, as a real surface's vibrations would bring. The surface is undamaged, where one under a plasma is soon disordered. The electrons stay in their ground state, so an ion's neutralisation energy and any heating of the electrons are left out. Along the part of its path that lies no more than 1 Å outside the slab, Lindhard and Scharff's formula puts the projectile's loss to them at 0.6 eV (7% of its energy), which is only a rough guide for so slow an atom. The usual cells' sizes and frictions were tested with the learned potential NEP89 and a ZBL repulsion, on 780 impacts of Ar at 25 to 75 eV on 13 surfaces, against cells of about 800 to 1,500 atoms, which for the amorphous ones were wider but no deeper. The projectile's fate was the same in 97%, and the energy that it kept differed by a mean 0.4% of the impact's. Where either cell lost an atom off its top, both lost as many in about 70%. The counts of broken bonds differed by 28% of their mean. In r²SCAN this method passed our check against measured scattering and trapping of noble gases on Pt and W, which doesn't test damage or sputtering. For Xe of 4 to 14 eV on Pt(111), the 89 of 96 trajectories that left at the measured angles lost a mean 47% of their energy, against 53% measured at 800 K (Rettner, Barker and Bethune, Phys. Rev. Lett. 67, 2183 (1991), read off a later replot). Their mean error was 11% of the loss, and 34% of its larger changes, of which 94% had the right sign. That met the mark that we had set beforehand. Of He atoms of 8, 15 and 25 eV on W(100), in a narrower cell of 64 atoms with the c(2×2) reconstruction, 0 of 32, 4 of 32, 9 of 32 weren't reflected, which a thin slab and a short run overstate, against 1%, 6%, 20% measured (van Gorkum and Kornelsen, Radiat. Eff. 52, 25 (1980)). That met the mark that we had set beforehand.", "depths": "Depths count down from the host's top, which is the highest atom of its own elements in the slab at rest, outside any loose molecule, and are negative above that. Bonds are judged by distance.", "first_atoms_near_the_line_of_flight_in_r²SCAN": [{"atom": "W", "depth_Å": 0.0, "off_the_line_by_Å": 1.63, "bonded_to": "9 W", "its_shortest_bond_Å": 2.49, "Bader_charge_e": -0.11}, {"atom": "W", "depth_Å": 1.5, "off_the_line_by_Å": 1.06, "bonded_to": "13 W", "its_shortest_bond_Å": 2.49, "Bader_charge_e": 0.07}, {"atom": "W", "depth_Å": 3.1, "off_the_line_by_Å": 1.39, "bonded_to": "14 W", "its_shortest_bond_Å": 2.72, "Bader_charge_e": 0.02}, {"atom": "W", "depth_Å": 3.1, "off_the_line_by_Å": 1.97, "bonded_to": "14 W", "its_shortest_bond_Å": 2.71, "Bader_charge_e": 0.02}], "outcome_in_r²SCAN": "The He is reflected, and keeps 6.96 eV (87.0% of its energy). Nothing else leaves within 125 fs. No bond is left broken or new.", "the_trajectory_in_r²SCAN": {"fs": 125, "steps": 86, "the_projectile's_greatest_depth_Å": 0.64, "its_closest_approaches_Å": {"W": 1.43}, "what_came_clear": [{"what": "He", "through": "the top", "clear_after_fs": 61, "kinetic_energy_far_away_eV": 6.96, "degrees_from_the_normal": 15, "turned_by_degrees": 165, "cost_of_the_rest_of_its_way_when_taken_out_eV": -0.02}], "greatest_kinetic_energy_of_one_of_the_slab's_atoms_eV": {"W": {"in_the_trajectory": 0.33, "from_a_head-on_collision_of_two_free_atoms": 0.67}}, "where_the_energy_is_at_the_end_eV": {"the_motion_of_all_that_left": 6.96, "the_motion_of_all_that_stayed": 0.5, "potential_energy": 0.4, "taken_up_by_friction": 0.06, "lost_by_the_total's_error": 0.08}, "some_steps": {"columns": ["fs", "the projectile's depth, Å", "its kinetic energy, eV", "its nearest atom, Å", "the slab's kinetic energy, eV", "the potential energy, eV"], "rows": [[0.7, -3.12, 7.95, "W 3.52", 0.0, 0.04], [4.0, -2.47, 7.83, "W 2.96", 0.0, 0.16], [7.4, -1.82, 7.53, "W 2.45", 0.0, 0.46], [10.8, -1.17, 6.83, "W 2.01", 0.0, 1.16], [14.6, -0.53, 5.32, "W 1.72", 0.01, 2.67], [19.0, 0.1, 3.49, "W 1.72", 0.04, 4.49], [23.4, 0.54, 1.11, "W 1.43", 0.14, 6.8], [26.6, 0.64, 1.44, "W 1.53", 0.31, 6.26], [39.5, -0.01, 3.39, "W 1.75", 0.72, 3.91], [48.3, -1.23, 5.89, "W 2.36", 0.7, 1.43], [52.0, -1.86, 6.54, "W 2.79", 0.63, 0.84], [59.2, -3.12, 6.92, "W 3.66", 0.47, 0.58], [101.4, null, null, null, 0.28, 0.67]]}}, "the_hardest_collision": {"about": "The step with the greatest force on the projectile, before anything had left. Its potential energy counts from the slab at rest and the projectile far away, and is a single point in each method on r²SCAN's structures. ", "fs": 23.4, "depth_Å": 0.54, "nearest_atom": "W", "distance_Å": 1.43, "r²SCAN_force_eV_per_Å": 11.4, "the_projectile's_kinetic_energy_eV": 1.11, "potential_energy_eV": {"r²SCAN": 6.8, "r²SCAN+rVV10": 6.74, "PBEsol": 6.41, "RPBE": 7.25}, "the_methods'_spread": "0.84 eV, which is 10% of the impact's energy"}, "starting_structure": {"about": "36 atoms at and beneath the first contact, relaxed in r²SCAN. All places are in Cartesian Å, with x and y from the aim, and z from the host's top. The line of flight crosses x = y = 0 at z = 2.00.", "cell": [[0.0, 8.942, 0.0], [-8.942, -4.471, 0.0], [0.0, 0.0, 25.1]], "atoms": ["W 0.50 1.55 0.00", "W -1.71 -1.24 0.00", "W 0.50 -2.92 0.00", "W 2.76 -1.24 0.00", "W -1.71 3.23 0.00", "W 2.76 3.23 0.00", "W -3.97 1.55 0.00", "W -3.97 -2.92 0.00", "W 0.51 -0.92 -1.50", "W -1.72 1.23 -1.50", "W 2.75 1.24 -1.50", "W 0.51 3.55 -1.50", "W -1.72 -3.24 -1.50", "W -3.96 -0.92 -1.50", "W 2.75 -3.23 -1.50", "W 4.98 -0.92 -1.50", "W 0.52 1.29 -3.10", "W -1.72 -0.98 -3.10", "W 2.75 -0.97 -3.10", "W 0.52 -3.18 -3.10", "W -1.72 3.50 -3.10", "W -3.96 1.29 -3.10", "W 2.75 3.50 -3.10", "W -3.96 -3.18 -3.10", "W 0.52 -0.96 -4.66", "W -1.71 1.28 -4.66", "W 2.76 1.28 -4.66", "W 0.52 3.51 -4.66", "W -1.71 -3.19 -4.66", "W -3.95 -0.96 -4.66", "W 2.76 -3.19 -4.66", "W 4.99 -0.96 -4.66", "W 0.52 1.28 -6.27", "W -1.71 -0.96 -6.27", "W 2.76 -0.96 -6.27", "W 0.52 -3.19 -6.27"]}, "run_times": ["r²SCAN relaxation in VASP, 3 runs (64 atoms): 2,251 to 3,655 s each on 32 vCPUs (AMD EPYC).", "single points of a free atom or molecule in VASP, in several spin states (r²SCAN) (1 atoms): 33 s on 16 vCPUs (AMD EPYC).", "a leg of a r²SCAN trajectory in VASP (65 atoms): 4,845 s on 32 vCPUs (AMD EPYC).", "single points in VASP (r²SCAN, r²SCAN+rVV10, PBEsol, RPBE), 2 runs (64 to 65 atoms): 651 to 1,292 s each on 32 vCPUs (AMD EPYC, Intel Xeon).", "single points of a free atom or molecule in VASP, in several spin states (r²SCAN, r²SCAN+rVV10, PBEsol, RPBE) (1 atoms): 79 s on 16 vCPUs (AMD EPYC).", "r²SCAN single point in VASP, with Bader's charges by critic2 (64 atoms): 726 s on 32 vCPUs (Intel Xeon)."]}